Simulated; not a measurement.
{"formula": "SrMn(SeO4)2", "space_group": "R-3", "property": "relaxed structure and formation energy", "method": {"name": "r²SCAN+U (U = 1.7 eV on Mn)", "program": "dft", "known_error": "On oxides and halides with a U in our tests, it missed measured formation enthalpies by 0.03 eV per atom and volumes by 1% on average. Its competing phases and elements may have used any of our builds. Put on one zero, their energies agreed within 0.13 meV per atom in nine of ten, but about one magnetic run in fifty ended in another state."}, "notes": ["A learned potential took the relaxation's first steps, and DFT finished it. No distortion of lower symmetry was looked for, except any that an order of spins or orbitals brings, so the crystal may be unstable against one.", "The hull is built from a list of measured and predicted phases of these elements, in the same method. Most of those were relaxed by a learned potential and then loosely by DFT, which in a few left the potential's cell as it was.", "The energies of the metals with a U, and of O₂, F₂ and Cl₂, each have a shift that is fitted to measured formation enthalpies.", "A label such as O1 counts that element's sites, in the structure's order.", "The formation energy is relative to fcc Sr (ferromagnetic in r²SCAN, unlike the real metal; the moments lower that metal by about 8 meV per Sr atom), Mn's fitted energy, trigonal Se and O₂'s fitted energy.", "Our list of phases has no other structure of this formula, so none was compared.", "In our tests on oxides of divalent Mn or Ni, the gap in r²SCAN with a U was mostly too narrow, by up to 1.8 eV.", "r²SCAN+U can choose the wrong magnetic order, or give one to a crystal that really has none."], "caution": "Some of these results are doubtful; see the notes after them.", "values": {"formation_energy_eV_per_atom": -1.58, "energy_above_hull_meV_per_atom": 81, "band_gap_eV": 2.81, "gap_is_direct": false, "least_direct_gap_eV": 3.01, "density_g_per_cm3": 4.48, "volume_Å3_per_atom": 13.25, "magnetic_order": "ferromagnetic", "kind_of_order_is_decided_in_this_method": false, "net_moment_μB_per_formula_unit": 5.0, "dimensions_of_bonding": 3, "is_polar": false, "nearest_neighbours_Å": {"Se–O": 1.65, "Mn–O": 2.19, "Sr–O": 2.88}, "neighbours": {"Sr": "12 O (6 at 2.88 and 6 at 2.91 Å) [SrO₁₂ cuboctahedron]", "Mn": "6 O at 2.19 Å [MnO₆ octahedron]", "Se": "4 O at 1.65 Å [SeO₄ tetrahedron]", "O1": "1 Se at 1.65 Å and 3 Sr at 2.91 Å", "O2": "1 Se at 1.65 Å, 1 Mn at 2.19 Å (Se–O–Mn 124°) and 1 Sr at 2.88 Å"}, "lowest_mixture_of_other_formulas": [{"formula": "SrSeO4", "space_group": "P2_1/c", "share_of_atoms": 0.5, "formation_energy_eV_per_atom": -1.955, "structure_is_from": "the Materials Project"}, {"formula": "Mn(SeO3)2", "space_group": "P2_1/c", "share_of_atoms": 0.375, "formation_energy_eV_per_atom": -1.211, "structure_is_from": "the Materials Project"}, {"formula": "MnO2", "space_group": "P4_2/mnm", "share_of_atoms": 0.125, "formation_energy_eV_per_atom": -1.836, "structure_is_from": "the Materials Project"}], "energy_above_that_mixture_meV_per_atom": 81}, "structure": {"cell": {"a": 5.021, "c": 21.846}, "sites": [["Sr", "3a", 0, 0, 0], ["Mn", "3b", 0, 0, 0.5], ["Se", "6c", 0, 0, 0.2483], ["O", "6c", 0, 0, 0.3237], ["O", "18f", 0.009, 0.3188, 0.7735]], "relaxed_in": "r²SCAN+U (U = 1.7 eV on Mn)", "before_relaxation": {"source": "a calculated one from the Alexandria database", "space_group": "R-3", "cell": {"a": 5.098, "c": 22.397}, "sites": [["Sr", "3a", 0, 0, 0], ["Mn", "3b", 0, 0, 0.5], ["Se", "6c", 0, 0, 0.2478], ["O", "6c", 0, 0, 0.3226], ["O", "18f", 0.0061, 0.3184, 0.7737]]}}, "notes_on_the_results": {"notes": ["The lowest orders that were compared lie within 1 meV per magnetic atom of each other, so in this method the crystal would order only below about 10 K, if at all, unless other pairs of spins couple more strongly.", "Through its 12 O, Sr shares edges with 6 Sr and 6 Se, and corners with 6 Mn. Through its 6 O, Mn shares corners with 6 Sr and 6 Se. Through its 4 O, Se shares edges with 3 Sr, and corners with 3 Mn.", "The magnetic order is undecided, since the lowest states are too close to rank with confidence.", "The gap depends on the order: in r²SCAN+U and on the same k-points, another state, with opposed spins and no net moment, has a gap that is 0.12 eV wider.", "Occupations of the d shells' natural orbitals, out of 1 for each spin, with U = 1.7 eV on Mn: Mn, majority 1.00 × 3, 0.98 × 2 and minority 0.08 × 2, 0.03, 0.02 × 2.", "The band gap is indirect, from the zone-boundary point k = (0.5, 0, 0.5) to Γ. Both edges of the gap belong to the majority spin. The least direct gap within one spin lies at Γ. Here k is in the reciprocal axes of the conventional cell."]}, "run_times": {"relaxation_and_ground_state": ["The learned potential PET-OMat, first guess at the structure, which DFT may not use (12 atoms): 8 s on 4 vCPUs (Intel Xeon).", "r²SCAN+U single point, 5 runs (12 atoms, spin-polarised): from 11 s (98 k-points, light settings) to 13 s (128 k-points, light settings) on 4 vCPUs (AMD EPYC), summing to 60 s.", "r²SCAN+U single point, 5 runs (spin-polarised): from 6 s (24 atoms, 49 k-points, light settings) to 14 s (24 atoms, 64 k-points, light settings) on 16 vCPUs (AMD EPYC), summing to 53 s.", "r²SCAN+U relaxation (12 atoms, 64 k-points, spin-polarised, 6 steps): 6 s on 16 vCPUs (AMD EPYC).", "r²SCAN+U single point with band energies, 2 runs (12 atoms, 256 k-points, spin-polarised): 9 s (bands at 25 k-points) and 13 s (bands at 68 k-points) on 16 vCPUs (AMD EPYC).", "Together these used 26 vCPU-minutes."]}}